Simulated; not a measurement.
{"formula": "Rb3SrCa2Cl9", "space_group": "P-3m1", "property": "orbital make-up of the electronic states", "method": {"name": "r²SCAN+rVV10, with Löwdin's projections of the states", "program": "our DFT code", "known_error": "In our tests on 61 crystals, our DFT code and VASP agreed within 0.05 eV on a centre and 1 point on a share nine times in ten, but another choice of orbitals often changes a share by 10 to 60% of itself, and typically moves a centre by 0.1 eV, or by 0.3 for an early metal's d and 0.7 for a metal's p."}, "notes": ["Our DFT code projects the states on free atoms' orbitals, made orthogonal by Löwdin's method, and our own script averages over energy, so counts and shares are approximate.", "A shell's centre is the mean energy of the middle 80% of its filled states, over all its element's atoms, and its marks are the means around their 10% and 90% points. Its count includes its share of the bonds, so a formally empty shell has one too.", "Energies are from the valence-band top, and states are counted down to −17 eV. A shell may have gaps between its marks, so its centre is a mean and needn't be a level. Weight in a distant band can pull a mark far out, and the centre too.", "The shares of the highest filled and the lowest empty state are means over any states that are degenerate with them. Those within 0.3 eV can differ, since a flatter band nearby can outweigh that state.", "The empty d shells of Sr and Ca are projected on for the shares, and not for the counts.", "The d shells of Sr and Ca are wide enough to take in part of the neighbours' states, so their weight in the filled states can be too high.", "These states are calculated without spin–orbit coupling, which would split Rb 4p.", "The remaining notes are on the crystal's structure and ground state.", "The gap of a halide in r²SCAN+rVV10 is typically 25 to 35% too narrow, by our tests."], "caution": "Some of these results are doubtful; see the notes after them.", "structure": {"cell": {"a": 7.641, "c": 9.459}, "sites": [["Rb", "1a", 0, 0, 0], ["Rb", "2d", "1/3", "2/3", 0.3151], ["Sr", "1b", 0, 0, 0.5], ["Ca", "2d", "1/3", "2/3", 0.8388], ["Cl", "3e", 0.5, 0, 0], ["Cl", "6i", 0.1692, 0.8308, 0.6769]], "relaxed_in": "r²SCAN+rVV10", "starting_structure": "a calculated one from the Alexandria database"}, "values": {"filled_shells": {"Rb 4p": {"electrons_per_atom": 6.0, "centre_eV": -8.9, "lower_mark_eV": -9.0, "upper_mark_eV": -8.8}, "Cl 3p": {"electrons_per_atom": 5.8, "centre_eV": -0.95, "lower_mark_eV": -1.7, "upper_mark_eV": -0.3}}, "shares_within_0.3_eV_of_the_valence_band_top_percent": {"Cl 3p": 99, "the rest": 1}, "shares_within_0.3_eV_of_the_conduction_band_bottom_percent": {"Cl 3p": 2, "Sr 4d": 1, "the rest": 98}, "shares_of_the_highest_filled_state_percent": {"Cl 3p": 100}, "shares_of_the_lowest_empty_state_percent": {"the rest": 100}}, "ground_state": {"method": "r²SCAN+rVV10", "program": "our DFT code", "energy_above_hull_meV_per_atom": 48, "magnetic_order": "none"}, "notes_on_the_results": {"notes": ["The highest energy at which Rb 4p holds most of the states is −8.81 eV, and the next band begins 6.30 eV above that.", "The rest of the states lies in shells that aren't named, such as most elements' outer s, or in no orbital, as between the atoms. At the conduction-band bottom it is so large that the named shells are a poor description. Most metals' empty p shells aren't projected on, so their neighbours' counts and shares take in part of that weight."]}, "run_times": {"this_property": ["Our DFT code, r²SCAN+rVV10 single point with density of states, 2 runs (15 atoms, 48 k-points, 486-point k-mesh for the density of states): 31 to 32 s each on 16 vCPUs (Intel Xeon).", "Of these, the runs added for the analysis of the shells (methods run: r²SCAN+rVV10) used 8.5 vCPU-minutes.", "Of these, the runs added for the analysis of the band edges (methods run: r²SCAN+rVV10) used 8.3 vCPU-minutes.", "A calculation may also rest on runs that weren't added for it."]}}